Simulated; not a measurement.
{"formula": "MgScZr2N4", "space_group": "Imma", "property": "vacancy", "of": {"defect": "N vacancy", "site": ["N", "8i", 0.2451, 0.25, 0.5014], "charge": 0}, "method": {"name": "r²SCAN supercell, relaxed in a fixed cell", "program": "dft", "known_error": "In 25 pure metals the vacancy's energy was 0.3 eV from the measured one on average and up to 1.1 eV off; no alloy or metallic compound was checked, and of magnetic compounds only two oxides, whose O vacancies were 0.3 and 0.9 eV too high."}, "notes": ["It is in a supercell of 96 atoms that repeats every 11.1 Å.", "In the compound the chemical potential of N is at most its element's, and wherever it is lower, the vacancy costs less by as much.", "An element's sites are numbered in the order in which the structure lists them."], "structure": {"cell": {"a": 6.386, "b": 6.409, "c": 9.051}, "sites": [["Mg", "4a", 0, 0, 0], ["Sc", "4c", 0.25, 0.25, 0.25], ["Zr", "4b", 0, 0, 0.5], ["Zr", "4d", 0.25, 0.25, 0.75], ["N", "8h", 0, -0.001, 0.2515], ["N", "8i", 0.2451, 0.25, 0.5014]], "relaxed_in": "r²SCAN", "starting_structure": "a calculated one from the Alexandria database"}, "values": {"formation_energy_with_its_atom_put_in_its_element_eV": 4.25, "the_same_with_no_atom_moved_eV": 4.53, "element_as": "N₂ molecules", "change_of_net_moment_muB": 0.0}, "ground_state": {"method": "r²SCAN", "program": "dft", "energy_above_hull_meV_per_atom": 17, "magnetic_order": "none"}, "notes_on_the_results": {"notes": ["Of the sites that DFT relaxed, the cheapest is N2.", "Relaxing moves the nearest atoms: 3 Zr by 0.08 Å outwards; 1 Sc by 0.09 Å outwards; 2 Mg by 0.07 Å outwards.", "A learned potential (PET-OMat) gave DFT its first guesses, and found no other low minimum by pushing the atoms around this vacancy. Also relaxed: N1, 0.08 eV higher (its largest move is Sc's 0.10 Å)."]}, "run_times": {"this_property": ["The learned potential PET-OMat, relaxations of a supercell with a vacancy (95 atoms, 2 defect positions): 36 s on 16 vCPUs (AMD EPYC).", "r²SCAN relaxation in a fixed cell, 3 runs (20 k-points): from 48 s (96 atoms, 4 steps) to 2.3 min (95 atoms, 5 steps) on 16 vCPUs, summing to 4.8 min.", "r²SCAN single point, 9 runs: from 30 s (16 atoms, 810 k-points) to 4.8 min (95 atoms, 20 k-points, spin-polarised) on 16 vCPUs, summing to 20 min.", "r²SCAN single point (16 atoms, 120 k-points): 8 s on 4 vCPUs (AMD EPYC).", "Together these used 6.7 vCPU-hours.", "Its runs, timed or not, include those on the perfect crystal, but not any shared ones behind its element's energy."]}}